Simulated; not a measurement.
{"formula": "TiFeSn", "space_group": "Pnma", "property": "magnetic ground state among collinear orders", "method": {"name": "r²SCAN", "program": "dft", "known_error": "On metals of V to Ni other than oxides and halides in our tests, it told rightly whether a magnet has a net moment or is an antiferromagnet in 82 of 96, made strong magnets' net moments 14% too large on average, and gave moments to 13 of 22 that have no magnetic order. Its competing phases and elements may have used any of our builds. Put on one zero, their energies agreed within 0.13 meV per atom in nine of ten, but about one magnetic run in fifty ended in another state."}, "notes": ["The moments are spins alone, and a site's is that within a sphere whose radius is about 0.4 of its atom's shortest bond.", "The values with spin–orbit coupling rest on a further run, with no atom moved and the spins started along c. All the others leave it out.", "r²SCAN puts the magnetic metals Cr, Fe and Co too low in energy beside many of their compounds, so one that has been made can seem unstable, most of all where that element is among its competing phases.", "Plain r²SCAN's moments in the antiferromagnetic metals that we tested were about right where the measured ones are large, but 1 to 2 μB too high where those are about 2 μB or less. Plain r²SCAN also gives moments, small or large, to many metals that have no magnetic order."], "caution": "Some of these results are doubtful; see the notes after them.", "structure": {"cell": {"a": 5.892, "b": 4.427, "c": 7.706}, "sites": [["Ti", "4c", 0.0018, 0.25, 0.2666], ["Fe", "4c", 0.1778, 0.25, 0.5772], ["Sn", "4c", 0.2149, 0.25, 0.9162]], "relaxed_in": "r²SCAN", "starting_structure": "a guess, made by putting other elements into a known structure and scaling its cell"}, "values": {"magnetic_order": "antiferromagnetic", "kind_of_order_is_decided_in_this_method": true, "net_moment_μB_per_formula_unit": 0.0, "site_moments_μB": {"Ti": [0.49, -0.49], "Fe": [2.62, -2.62]}, "with_spin_orbit": {"sizes_of_spin_moments_μB": {"Ti": 0.48, "Fe": 2.61}}, "without_it_on_the_same_k_points": {"sizes_of_spin_moments_μB": {"Ti": 0.48, "Fe": 2.61}}, "list_of_orders": [{"order": "the ground state's order (spins opposed in none of the Fe–Fe pairs at 3.31 Å, all at 3.95 Å and 3/4 at 5.91 Å)", "energy_meV_per_magnetic_atom": -66}, {"order": "spins opposed in none of the Fe–Fe pairs at 3.31 Å, half at 3.95 Å and 5/8 at 5.91 Å", "energy_meV_per_magnetic_atom": -47}, {"order": "spins opposed in half of the Fe–Fe pairs at 3.31 Å, none at 3.95 Å and half at 5.91 Å", "energy_meV_per_magnetic_atom": -29}, {"order": "spins opposed in half of the Fe–Fe pairs at 3.31 Å, all at 3.95 Å and none at 5.91 Å", "energy_meV_per_magnetic_atom": -27}, {"order": "parallel spins", "energy_meV_per_magnetic_atom": 0}, {"order": "spins opposed in all of the Fe–Fe pairs at 3.31 Å, none at 3.95 Å and none at 5.91 Å", "energy_meV_per_magnetic_atom": 8.0}]}, "ground_state": {"method": "r²SCAN", "program": "dft", "energy_above_hull_meV_per_atom": 66}, "notes_on_the_results": {"notes": ["By their coarse meshes of k-points, the list's energies can be several meV off.", "The crystal's relaxation moved far from the starting structure.", "Spins are parallel out to 3.27 Å, and opposed in all of the Fe–Fe pairs at 3.97 Å and in none at 4.43 Å. The spins form (001) layers 1.2 to 2.7 Å apart, two up and two down.", "This is the lowest state found from 13 collinear starts. The list's distances and energies, per Fe, are from rougher runs with fewer k-points, on the structure relaxed from parallel spins. With the two compared states relaxed and with the full k-points, this state lies 71 meV per Fe below parallel spins. The list leaves out further states, from −26 up."]}}